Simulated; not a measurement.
{"formula": "SrLaNiTaO6", "space_group": "Cm", "property": "orbital make-up of the electronic states", "method": {"name": "r²SCAN+U (U = 2.4 eV on Ni), with Löwdin's projections of the states", "program": "our DFT code", "known_error": "In our tests on eleven compounds of Cr to Ni, VASP's U, which acts on other orbitals than our DFT code's, gave the d states 1 to 9 points more of the valence edge, in one made the lowest empty state another band's, and moved the d states' centre up by up to 0.4 eV and the anion's p down by up to 0.6 in the five where those were compared, while another choice of orbitals often changes a share by 10 to 60% of itself."}, "notes": ["Our DFT code projects the states on free atoms' orbitals, made orthogonal by Löwdin's method, and our own script averages over energy, so counts and shares are approximate.", "A shell's centre is the mean energy of the middle 80% of its filled states, over all its element's atoms, and its marks are the means around their 10% and 90% points. Its count includes its share of the bonds, so a formally empty shell has one too.", "What a shell has below the lowest energy that is counted, as in the 2s bands of N, O and F, is left out, so its count can be short.", "Energies are from the valence-band top, and states are counted down to −12 eV. A shell may have gaps between its marks, so its centre is a mean and needn't be a level. Weight in a distant band can pull a mark far out, and the centre too.", "The U lowers the filled states of the shell that it acts on and raises the empty ones, so these figures depend on its size.", "The shares of the highest filled and the lowest empty state are means over any states that are degenerate with them. Those within 0.3 eV can differ, since a flatter band nearby can outweigh that state.", "The rest of the states lies in shells that aren't named, such as most elements' outer s, or in no orbital, as between the atoms. Most metals' empty p shells aren't projected on, so their neighbours' counts and shares take in part of that weight.", "The empty d shell of Sr is projected on for the shares, and not for the counts.", "The d shells of Sr and La are wide enough to take in part of the neighbours' states, so their weight in the filled states can be too high.", "The f shell of La is empty in the free atom, so its count is mixed in from other states, and its weight in the filled states depends much on the projection.", "r²SCAN puts the empty f levels of La too low, so their share of the lowest empty states can be too high.", "These states are calculated without spin–orbit coupling, which would split Ta 5d.", "The remaining notes are on the crystal's structure and ground state.", "In our tests on oxides of divalent Mn or Ni, the gap in r²SCAN with a U was mostly too narrow, by up to 1.8 eV.", "r²SCAN+U can choose the wrong magnetic order, or give one to a crystal that really has none."], "caution": "The crystal's structure or ground state is in some doubt; see the notes after the results.", "structure": {"cell": {"a": 29.413, "b": 5.608, "c": 7.937, "beta": 105.64}, "sites": [["Sr", "2a", 0, 0, 0], ["Sr", "2a", 0.0009, 0, 0.5164], ["Sr", "2a", 0.2017, 0, 0.7101], ["Sr", "2a", 0.605, 0, 0.1015], ["Sr", "2a", 0.608, 0, 0.6232], ["La", "2a", 0.204, 0, 0.206], ["La", "2a", 0.3989, 0, 0.9174], ["La", "2a", 0.4032, 0, 0.4054], ["La", "2a", 0.8074, 0, 0.3055], ["La", "2a", 0.8131, 0, 0.8381], ["Ni", "2a", 0.1029, 0, 0.8593], ["Ni", "2a", 0.3035, 0, 0.0621], ["Ni", "2a", 0.7047, 0, 0.4602], ["Ni", "2a", 0.9046, 0, 0.1617], ["Ni", "2a", 0.9039, 0, 0.6607], ["Ta", "2a", 0.1061, 0, 0.3665], ["Ta", "2a", 0.3016, 0, 0.5631], ["Ta", "2a", 0.5042, 0, 0.2629], ["Ta", "2a", 0.5043, 0, 0.7606], ["Ta", "2a", 0.7044, 0, 0.9601], ["O", "2a", 0.0894, 0, 0.5863], ["O", "2a", 0.1185, 0, 0.1314], ["O", "2a", 0.2886, 0, 0.7891], ["O", "2a", 0.3211, 0, 0.3375], ["O", "2a", 0.4886, 0, 0.9956], ["O", "2a", 0.519, 0, 0.5219], ["O", "2a", 0.6906, 0, 0.1921], ["O", "2a", 0.7223, 0, 0.738], ["O", "2a", 0.8876, 0, 0.3955], ["O", "2a", 0.915, 0, 0.9212], ["O", "4b", 0.0511, 0.2538, 0.84], ["O", "4b", 0.0532, 0.2512, 0.2688], ["O", "4b", 0.1526, 0.2458, 0.4434], ["O", "4b", 0.1565, 0.2514, 0.8816], ["O", "4b", 0.2537, 0.2543, 0.0609], ["O", "4b", 0.2548, 0.2442, 0.4593], ["O", "4b", 0.3514, 0.2441, 0.653], ["O", "4b", 0.3539, 0.2452, 0.0709], ["O", "4b", 0.454, 0.236, 0.6673], ["O", "4b", 0.456, 0.2381, 0.2514]], "relaxed_in": "r²SCAN+U (U = 2.4 eV on Ni)", "starting_structure": "a calculated one from the Materials Project"}, "values": {"filled_shells": {"La 5d": {"electrons_per_atom": 1.1, "centre_eV": -3.39, "lower_mark_eV": -5.3, "upper_mark_eV": -1.3}, "La 4f": {"electrons_per_atom": 0.2, "centre_eV": -2.41, "lower_mark_eV": -4.5, "upper_mark_eV": -0.9}, "Ni 3d": {"electrons_per_atom": 8.2, "centre_eV": -2.73, "lower_mark_eV": -5.2, "upper_mark_eV": -0.8}, "Ta 5d": {"electrons_per_atom": 2.4, "centre_eV": -4.7, "lower_mark_eV": -6.0, "upper_mark_eV": -2.8}, "O 2p": {"electrons_per_atom": 5.0, "centre_eV": -3.08, "lower_mark_eV": -5.4, "upper_mark_eV": -1.2}}, "shares_within_0.3_eV_of_the_valence_band_top_percent": {"O 2p": 61, "Ni 3d": 31, "La 5d": 2, "Sr 4d": 1, "La 4f": 1, "Ta 5d": 1, "the rest": 4}, "shares_within_0.3_eV_of_the_conduction_band_bottom_percent": {"Ta 5d": 68, "O 2p": 18, "La 4f": 3, "Ni 3d": 3, "Sr 4d": 3, "La 5d": 2, "the rest": 3}, "shares_of_the_highest_filled_state_percent": {"O 2p": 64, "Ni 3d": 29, "La 5d": 2, "La 4f": 1, "Ta 5d": 1, "the rest": 4}, "shares_of_the_lowest_empty_state_percent": {"Ta 5d": 69, "O 2p": 18, "Ni 3d": 6, "La 4f": 2, "Sr 4d": 2, "La 5d": 1, "the rest": 2}, "other_spins_edge_below_the_valence_band_top_eV": 0.03, "other_spins_edge_above_the_conduction_band_bottom_eV": 0.02, "top_and_bottom_have_opposite_spins": true}, "ground_state": {"method": "r²SCAN+U", "program": "our DFT code", "energy_above_hull_meV_per_atom": 16, "magnetic_order": "ferrimagnetic"}, "notes_on_the_results": {"notes": ["The remaining notes are on the crystal's structure and ground state.", "Learned potentials relaxed some other structures of this formula and put them higher, and DFT didn't calculate them, so one may still be lower."]}, "run_times": {"this_property": ["Our DFT code, r²SCAN+U single point with density of states, 2 runs (50 atoms, 100 k-points, 800-point k-mesh for the density of states, spin-polarised): 47 to 56 min each on 16 vCPUs (Intel Xeon).", "Of these, the runs added for the analysis of the shells (methods run: r²SCAN+U) used 13 vCPU-hours.", "Of these, the runs added for the analysis of the band edges (methods run: r²SCAN+U) used 15 vCPU-hours.", "A calculation may also rest on runs that weren't added for it."]}}